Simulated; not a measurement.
{"formula": "YPtCuGe2", "space_group": "I-4m2", "property": "orbital make-up of the electronic states", "method": {"name": "r²SCAN, with Löwdin's projections of the states", "program": "our DFT code", "known_error": "In our tests on 61 crystals, our DFT code and VASP agreed within 0.05 eV on a centre and 1 point on a share nine times in ten, but another choice of orbitals often changes a share by 10 to 60% of itself, and typically moves a centre by 0.1 eV, or by 0.3 for an early metal's d and 0.7 for a metal's p."}, "notes": ["Our DFT code projects the states on free atoms' orbitals, made orthogonal by Löwdin's method, and our own script averages over energy, so counts and shares are approximate.", "A shell's centre is the mean energy of the middle 80% of its filled states, over all its element's atoms, and its marks are the means around their 10% and 90% points. Its count includes its share of the bonds, so a formally empty shell has one too.", "Energies are from the Fermi level, and states are counted down to −12 eV, or −17 for Y 4d, Ge 4s and Ge 4p. A shell may have gaps between its marks, so its centre is a mean and needn't be a level. Weight in a distant band can pull a mark far out, and the centre too.", "Densities of states are of both spins, and are converged to about 5%, except beside narrow peaks and in dips. Those at the Fermi level are averaged over about 0.1 eV, so beside a steep edge they take in its tail.", "The rest of the states lies in shells that aren't named, such as most elements' outer s, or in no orbital, as between the atoms. Most metals' empty p shells aren't projected on, so their neighbours' counts and shares take in part of that weight.", "The d shell of Y is wide enough to take in part of the neighbours' states, so its weight in the filled states and at the Fermi level can be too high.", "These states are calculated without spin–orbit coupling, which would split Pt 5d."], "structure": {"cell": {"a": 4.125, "c": 10.308}, "sites": [["Y", "2a", 0, 0, 0], ["Pt", "2c", 0, 0.5, 0.25], ["Cu", "2d", 0, 0.5, 0.75], ["Ge", "4e", 0, 0, 0.3819]], "relaxed_in": "r²SCAN", "starting_structure": "a calculated one from the Alexandria database"}, "values": {"filled_shells": {"Y 4d": {"electrons_per_atom": 2.1, "centre_eV": -2.67, "lower_mark_eV": -8.3, "upper_mark_eV": -0.4}, "Pt 5d": {"electrons_per_atom": 9.0, "centre_eV": -3.91, "lower_mark_eV": -5.8, "upper_mark_eV": -1.5}, "Cu 3d": {"electrons_per_atom": 9.7, "centre_eV": -3.32, "lower_mark_eV": -4.4, "upper_mark_eV": -2.2}, "Ge 4s": {"electrons_per_atom": 1.4, "centre_eV": -9.58, "lower_mark_eV": -11.4, "upper_mark_eV": -3.4}, "Ge 4p": {"electrons_per_atom": 3.1, "centre_eV": -3.87, "lower_mark_eV": -7.0, "upper_mark_eV": -0.8}}, "states_at_the_fermi_level_per_eV_per_atom": 0.33, "mean_states_per_eV_per_atom_in_ranges_from_the_fermi_level": {"−1.5 to 0 eV": 0.53, "−0.3 to 0 eV": 0.37, "0 to 0.3 eV": 0.3, "0 to 1.5 eV": 0.23}, "shares_at_the_fermi_level_percent": {"Ge 4p": 32, "Y 4d": 30, "Pt 5d": 16, "Cu 3d": 8, "Ge 4s": 5, "the rest": 10}, "states_at_the_fermi_level_per_eV_per_atom_of_its_element": {"Y 4d": 0.5, "Pt 5d": 0.26, "Cu 3d": 0.13, "Ge 4s": 0.04, "Ge 4p": 0.26}}, "ground_state": {"method": "r²SCAN", "program": "our DFT code", "energy_above_hull_meV_per_atom": 18, "magnetic_order": "none"}, "notes_on_the_results": {"notes": ["Within 1.5 eV of the Fermi level the density of states, per eV and atom and averaged over about 0.1 eV, is highest (0.62) at −1.30 eV. Within 1.5 eV of the Fermi level it is lowest (0.15) at +1.15 eV."]}, "run_times": {"this_property": ["Our DFT code, r²SCAN single point with density of states (5 atoms, 9×9×9 k-mesh, 17×17×17 k-mesh for the density of states): 50 s on 4 vCPUs (AMD EPYC)."]}}